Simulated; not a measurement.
{"formula": "Pd12PtSb3", "space_group": "P4/mmm", "property": "Bader charges", "method": {"name": "r²SCAN, with Bader's analysis of the density", "program": "our DFT code", "known_error": "In our tests on over 100 crystals, our DFT code's and VASP's mean charges of an element differed by 0.01 e in the median, and by about 0.3 e at most, in perchlorates, where our DFT code's match a calculation with all the electrons."}, "notes": ["Sites are numbered by element in the order of the structure's list, and are given only where an element's atoms differ by 0.05 e or more.", "A Bader charge is not an oxidation state: in a salt it's usually smaller, and in an alloy it also counts how the atoms share the space.", "Our own script averages the atoms' charges, and gives any maximum of the density on a bond between two like atoms of a non-metal or metalloid to those atoms.", "Electrons between the atoms, as in an electride, count as an atom's unless the density has a maximum there.", "The values leave out spin–orbit coupling."], "values": {"mean_charges_e": {"Pd": -0.14, "Pt": -0.31, "Sb": 0.68}, "charges_of_unlike_sites_e": {"Pd1": 0.05, "Pd2": -0.21, "Pd3": -0.2, "Pd4": -0.1, "Pd5": -0.19, "Sb1": 0.71, "Sb2": 0.66}, "mean_basin_volumes_Å3": {"Pd": 15.5, "Pt": 17.7, "Sb": 17.0}}, "structure": {"cell": {"a": 3.99, "c": 16.019}, "sites": [["Pd", "1a", 0, 0, 0], ["Pd", "1b", 0, 0, 0.5], ["Pd", "2g", 0, 0, 0.2527], ["Pd", "4i", 0, 0.5, 0.1227], ["Pd", "4i", 0, 0.5, 0.3754], ["Pt", "1c", 0.5, 0.5, 0], ["Sb", "1d", 0.5, 0.5, 0.5], ["Sb", "2h", 0.5, 0.5, 0.2373]], "relaxed_in": "r²SCAN", "starting_structure": "a calculated one from the Alexandria database"}, "ground_state": {"method": "r²SCAN", "program": "our DFT code", "energy_above_hull_meV_per_atom": 34, "magnetic_order": "none"}, "run_times": {"this_property": ["Our DFT code, r²SCAN single point with Bader charges (16 atoms, 864 k-points): 49 s on 16 vCPUs (Intel Xeon)."]}}